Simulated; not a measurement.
{"formula": "Y4NiPd3", "space_group": "Pmm2", "property": "electric field gradients and quadrupole couplings", "method": {"name": "r²SCAN", "program": "our DFT code", "known_error": "In our tests on 74 crystals, 83 quadrupole couplings of various elements lay typically 10% from the measured ones, and within 25% four times in five, though small ones can be far off."}, "notes": ["The gradients are for atoms at rest. Vzz is the tensor's principal value of largest size. A coupling is the size of eQVzz/h, for the isotope's tabulated quadrupole moment Q (Stone, IAEA, INDC(NDS)-0833, 2021). A site's number counts its element's sites in the structure's order.", "The gradient at Ni is less sure than the known error says. In our repeats of gradients over 0.3 × 10²¹ V/m² that passed our other checks, our DFT code's and VASP's sizes differed by over a quarter at 17 of 48 sites of Ni and 12 of 44 of Ir, against 4% of all others."], "caution": "Some of these results are doubtful; see the notes after them.", "structure": {"cell": {"a": 3.743, "b": 4.486, "c": 10.374}, "sites": [["Y", "1a", 0, 0, 0], ["Y", "1b", 0, 0.5, 0.2842], ["Y", "1c", 0.5, 0, 0.5143], ["Y", "1d", 0.5, 0.5, 0.782], ["Ni", "1a", 0, 0, 0.7248], ["Pd", "1b", 0, 0.5, 0.5669], ["Pd", "1c", 0.5, 0, 0.2309], ["Pd", "1d", 0.5, 0.5, 0.0605]], "relaxed_in": "r²SCAN", "starting_structure": "a calculated one from the Alexandria database"}, "values": {"sites": {"Y1": {"Vzz_1e21_V_per_m2": 1.52, "asymmetry": 0.28}, "Y2": {"Vzz_1e21_V_per_m2": 1.01, "asymmetry": 0.52}, "Y3": {"Vzz_1e21_V_per_m2": 1.27, "asymmetry": 0.19}, "Y4": {"Vzz_1e21_V_per_m2": 0.9, "asymmetry": 0.82}, "Ni": {"Vzz_1e21_V_per_m2": -3.29, "asymmetry": 0.31, "Vzz_axis": "along b", "isotope": "61Ni", "quadrupole_coupling_size_MHz": 12.9, "highest_NQR_line_MHz": 6.54}, "Pd1": {"Vzz_1e21_V_per_m2": -8.75, "asymmetry": 0.39, "isotope": "105Pd", "quadrupole_coupling_size_MHz": 140, "highest_NQR_line_MHz": 40.7}, "Pd2": {"Vzz_1e21_V_per_m2": -5.22, "asymmetry": 0.8, "isotope": "105Pd", "quadrupole_coupling_size_MHz": 83.3, "highest_NQR_line_MHz": 22.8}, "Pd3": {"Vzz_1e21_V_per_m2": -6.87, "asymmetry": 0.15, "isotope": "105Pd", "quadrupole_coupling_size_MHz": 110, "highest_NQR_line_MHz": 32.7}}}, "ground_state": {"method": "r²SCAN", "program": "our DFT code", "energy_above_hull_meV_per_atom": 11, "magnetic_order": "none"}, "notes_on_the_results": {"notes": ["By Löwdin's projections, Ni's d orbitals hold 8.92 electrons, and dxy + dx²−y² − (dxz + dyz)/2 − dz² is +0.02, with z along the axis of Vzz. These counts move charge from anions to cations, so they compare only between sites with like neighbours, and to about 0.03 electron. A positive imbalance makes Vzz more positive, but uneven p orbitals, which aren't counted, often outweigh it.", "The gradient at Pd1, Pd2 and Pd3 is what is left of large parts that cancel. In our repeats of gradients over 0.3 × 10²¹ V/m² that passed our other checks, our DFT code's and VASP's sizes differed by over a quarter at 3 of 36 sites of Pd and 12 of 55 of Pt.", "At Y1, Y2, Y3, Y4, Pd1, Pd2 and Pd3, a coarser mesh of k-points may change the gradient by up to a quarter, or by 0.04 × 10²¹ V/m² where it is small.", "Where the asymmetry is near 1, Vzz's sign and axis say little."]}, "run_times": {"this_property": ["Our DFT code, r²SCAN single point with electric field gradients, 2 runs (8 atoms): 34 s (1,120 k-points) and 63 s (2,340 k-points) on 16 vCPUs (Intel Xeon).", "Our DFT code, r²SCAN single point (8 atoms, 504 k-points): 71 s on 4 vCPUs (Intel Xeon).", "Together these used 31 vCPU-minutes."]}}